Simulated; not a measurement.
{"formula": "SiSe2", "space_group": "I4/mcm", "property": "point defect", "of": {"defect": "Se vacancy"}, "method": {"name": "HSE06 supercell at one k-point, with the atoms held where r²SCAN+rVV10 left them after a search in PBEsol, and corrected for its size", "program": "VASP 6.6.1, with our DFT code for the band gap and the permittivities, and pydefect 0.10.1 for the correction", "known_error": "Seven anion vacancies' levels were 0.5 eV from measured ones on average."}, "notes": ["Charges from +2 to −2 were calculated, in a supercell of 48 atoms whose images lie 11.8 Å apart. There, at one mean-value k-point, away from Γ, VASP relaxed twelve defect structures with PBEsol, and then, with r²SCAN+rVV10, the best at each charge that the defect held. A relaxation stops, often at its first step in the second functional, once it is predicted to gain under 4 meV more in the first or 8 meV in the second, and that gain is counted. One that runs out of steps may have up to 50 meV left. The size correction (after Kumagai and Oba) uses a static permittivity of 4.2 to 9.0 by axis.", "The remaining notes are on the crystal's structure and ground state.", "The gap in r²SCAN+rVV10 is typically 20 to 30% too narrow, by our tests."], "caution": "Some of these results are doubtful; see the notes after them.", "structure": {"cell": {"a": 7.822, "c": 5.91}, "sites": [["Si", "4b", 0, 0.5, 0.25], ["Se", "8h", 0.1573, 0.6573, 0]], "relaxed_in": "r²SCAN+rVV10", "starting_structure": "a calculated one from the Materials Project"}, "values": {"host_band_gap_eV": 2.5, "stable_charges": [0, -1], "transition_levels": [{"charges": "0/-1", "above_valence_band_eV": 2.5, "below_conduction_band_eV": 0.0}]}, "ground_state": {"method": "r²SCAN+rVV10", "program": "our DFT code", "energy_above_hull_meV_per_atom": 30, "magnetic_order": "none"}, "notes_on_the_results": {"notes": ["VASP then ran HSE06 on two of the defect's structures and on the perfect cell, with the atoms held. Those are the states that were stable in r²SCAN or might become so, and the hybrid hasn't tested any other charge. The valence-band top is the perfect cell's highest level, moved by r²SCAN's step from its k-point to the true top, and the gap of 2.5 eV is HSE06's by our DFT code.", "As the Fermi level rises through the gap, the defect's charge goes from 0 to −1. (0/−1) lies 2.50 eV above the valence-band top and 0.00 eV below the conduction-band bottom. No positive state was found to be stable in the gap.", "Counting from the valence-band top, the study from r²SCAN+rVV10's energies, in the same gap, has (0/−1) at 2.33 eV.", "At a charge of 0, its 2 nearest Si (at first 2.28 Å away) move about 0.05 Å inwards. At a charge of −1, with one unpaired electron and 77% of the atoms' spin on two Si and three Se, its 2 nearest Si (at first 2.28 Å away) move about 0.2 Å inwards.", "The level (0/−1) lies so near the conduction-band bottom that the charge −1 may not be stable. HSE06 often makes so wide a gap too narrow, by a few tenths of an eV or, in the widest, by over 2 eV, so levels may lie further from one edge or both than is given, and one just inside the true gap may be missed.", "The remaining notes are on the crystal's structure and ground state.", "The crystal lies 30 meV per atom above another structure of this formula, one built by analogy with a form of SiS₂, in space group P2_1/c, whose strongest bonds, judged by their lengths, form layers."]}, "run_times": {"this_property": ["Our DFT code, r²SCAN single point, 2 runs (6 atoms): 5 s (45 k-points) and 7 s (256 k-points) on 4 vCPUs (AMD EPYC).", "Our DFT code, r²SCAN single point with band energies, 3 runs (6 atoms, 45 k-points): from 5 s (bands at 25 k-points) to 10 s (bands at 60 k-points) on 4 vCPUs (AMD EPYC), summing to 22 s.", "Our DFT code, HSE06 single point with band energies (6 atoms, 45 k-points, bands at 3 k-points): 19 s on 16 vCPUs (Intel Xeon).", "Our DFT code, r²SCAN single point with band energies (6 atoms, 5×5×5 k-mesh, bands at 4 k-points): 5 s on 4 vCPUs (Intel Xeon).", "Our DFT code, r²SCAN DFPT Γ-point phonons, permittivity and Born charges with their ground state (6 atoms, 96 k-points, further k-points of its own for the field's response): 21 s on 16 vCPUs (Intel Xeon).", "pydefect, finite-size charge corrections, 12 runs: 2 s each on 4 vCPUs (Intel Xeon), summing to 24 s.", "Its runs, timed or not, include those on the perfect crystal, and the semilocal search for the defect's structures."]}}